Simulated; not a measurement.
{"formula": "LaRh2GeSi", "space_group": "I4mm", "property": "Bader charges", "method": {"name": "r²SCAN, with Bader's analysis of the density", "program": "our DFT code", "known_error": "In our tests on over 100 crystals, our DFT code's and VASP's mean charges of an element differed by 0.01 e in the median, and by about 0.3 e at most, in perchlorates, where our DFT code's match a calculation with all the electrons."}, "notes": ["A Bader charge is not an oxidation state: in a salt it's usually smaller, and in an alloy it also counts how the atoms share the space.", "Our own script averages the atoms' charges, and gives any maximum of the density on a bond between two like atoms of a non-metal or metalloid to those atoms.", "Electrons between the atoms, as in an electride, count as an atom's unless the density has a maximum there."], "values": {"mean_charges_e": {"La": 1.57, "Rh": -0.83, "Ge": -0.23, "Si": 0.31}, "mean_basin_volumes_Å3": {"La": 20.8, "Rh": 19.0, "Ge": 17.6, "Si": 14.5}}, "structure": {"cell": {"a": 4.153, "c": 10.524}, "sites": [["La", "2a", 0, 0, 0], ["Rh", "4b", 0, 0.5, 0.2443], ["Ge", "2a", 0, 0, 0.3742], ["Si", "2a", 0, 0, 0.6335]], "relaxed_in": "r²SCAN", "starting_structure": "a calculated one from the Open Quantum Materials Database"}, "ground_state": {"method": "r²SCAN", "program": "our DFT code", "energy_above_hull_meV_per_atom": 0, "magnetic_order": "none"}, "run_times": {"this_property": ["Our DFT code, r²SCAN single point with Bader charges (5 atoms, 972 k-points): 19 s on 4 vCPUs (AMD EPYC)."]}}